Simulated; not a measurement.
{"material": "amorphous Al₀.₅Ti₀.₅O₁.₅N₀.₁₇ on GaN", "family": "amorphous insulators on GaN and silicon carbide", "design": {"channel": "GaN", "host": "Al", "guest": "Ti", "share": 0.5, "nitrogen": 0.1}, "what": "one periodic stack of amorphous Al₀.₅Ti₀.₅O₁.₅N₀.₁₇ and GaN(0001), with two interfaces", "formula": "Al22Ga120Ti22H18N128O74", "method": "Quenched from the melt with the learned potential PET-MAD, and partly relaxed in r²SCAN with the channel's inner planes held. The barriers use this stack's line-up, HSE06 edges for the channel, and dielectric-dependent PBE0 edges for the vibrating glass. The channel is two mirrored halves, whose backs are capped with hydrogen and face each other across a gap.", "check_against_measurements": {"summary": "Barriers for holes were compared with 18 photoemission values from three groups, mostly of simple oxides on GaN. A change of insulator within one group's values was 0.63 eV off, against 1.03 eV for predicting no change, but among the metal oxides alone it was hardly better than predicting no change. Barriers for electrons failed the same check (1.6 eV off, no better than no change), and oxynitrides, the interface's own dipole and the other properties are unchecked.", "properties": {"barrier for holes": {"bar": "missed, with an error in a change of 0.63 eV, where 0.5 was allowed and predicting no change gives 1.03", "least_change_taken_as_resolved": "0.65 eV"}}, "failed": {"barrier for electrons": "an error in a change of 1.63 eV, against a bar of 0.50 and 1.60 for predicting no change"}}, "known_limit": "Against 12 measured cases on GaN and SiC, ten of this method's conduction edges were within about 0.8 eV, as often high as low. MgO's was about 3 eV too low, and that of an oxide of Al and Ti 1.5 eV too high. So a change in the barrier for electrons between insulators was no better than predicting none.", "caveats": ["By our own rule, a cell is partly crystallised if its cations' strongest Bragg peak is over half a perfect crystal's. Glassy ones have 0.15 to 0.4 of it, and some lie between.", "The hybrid's gaps of these glasses can miss those of real films by about 2 eV either way. Silica's is 9.9 eV against a measured 8.9 (Afanas'ev and Stesmans, 2000), and MgO's barriers on GaN are 2.3 eV for holes and 0.1 for electrons, against a measured 1.2 and 2.8 (Supardan and colleagues, 2019)."], "why_null": "On GaN, this method put the conduction edge about 3 eV too low for MgO, and 1.5 eV too high for an oxide of Al and Ti, so it gives no barrier for electrons for insulators like those.", "against_photoemission": "This very pair wasn't compared. In the check's Al₀.₆₄Ti₀.₃₆O₁.₆₈ on GaN, the insulator's conduction edge over the channel's valence edge is 1.55 eV above one group's measured value, and the barrier for holes is 0.66 eV above one group's measured value. Nitrogen moves the valence edge, and this design may miss by another amount.", "quench_ps": 13.8, "partly_crystallised": false, "strongest_bragg_peak_of_the_cations": 0.271, "barriers_ev": {"electrons": null, "holes": 0.617}, "r2scan_gap_at_one_k_point_ev": 1.879, "largest_force_left_ev_angstrom": 0.109, "structure_from_learned_potential": {"lattice_angstrom": [[9.567, 5.524, 0.0], [-9.567, 5.524, 0.0], [0.0, 0.0, 45.756]], "sites_fractional": [["Ga", 0.0023, 0.5093, 0.6093], ["Ga", 0.1615, 0.8383, 0.6152], ["Ga", 0.9979, 0.0017, 0.6138], ["Ga", 0.1726, 0.3404, 0.6127], ["Ga", 0.3316, 0.6686, 0.6156], ["Ga", 0.3341, 0.1749, 0.6134], ["Ga", 0.5023, 0.5049, 0.6105], ["Ga", 0.6629, 0.836, 0.613], ["Ga", 0.4974, 0.0031, 0.6117], ["Ga", 0.6665, 0.3376, 0.6134], ["Ga", 0.8329, 0.6683, 0.6141], ["Ga", 0.8376, 0.1724, 0.6138], ["N", 0.1702, 0.6769, 0.5994], ["N", 0.3282, 0.0039, 0.5999], ["N", 0.1656, 0.1693, 0.5994], ["N", 0.3356, 0.5053, 0.5988], ["N", 0.4958, 0.8351, 0.5995], ["N", 0.501, 0.3358, 0.5984], ["N", 0.6698, 0.6731, 0.5991], ["N", 0.8319, 0.0038, 0.6002], ["N", 0.6696, 0.1705, 0.5999], ["N", 0.831, 0.5032, 0.598], ["N", 0.9954, 0.8354, 0.5994], ["N", 0.0039, 0.3393, 0.5992], ["Ga", 0.1686, 0.6694, 0.5566], ["Ga", 0.3317, 0.0001, 0.5569], ["Ga", 0.1667, 0.1667, 0.5566], ["Ga", 0.3333, 0.501, 0.5563], ["Ga", 0.4989, 0.8329, 0.5567], ["Ga", 0.5001, 0.333, 0.556], ["Ga", 0.6681, 0.668, 0.5564], ["Ga", 0.8333, 0.0005, 0.5569], ["Ga", 0.6676, 0.1675, 0.5567], ["Ga", 0.8322, 0.5005, 0.5559], ["Ga", 0.9994, 0.8333, 0.5568], ["Ga", 0.0005, 0.3335, 0.5563], ["N", 0.0, 0.5, 0.5425], ["N", 0.1667, 0.8333, 0.5425], ["N", 0.0, 0.0, 0.5425], ["N", 0.1667, 0.3333, 0.5425], ["N", 0.3333, 0.6667, 0.5425], ["N", 0.3333, 0.1667, 0.5425], ["N", 0.5, 0.5, 0.5425], ["N", 0.6667, 0.8333, 0.5425], ["N", 0.5, 0.0, 0.5425], ["N", 0.6667, 0.3333, 0.5425], ["N", 0.8333, 0.6667, 0.5425], ["N", 0.8333, 0.1667, 0.5425], ["Ga", 0.0, 0.5, 0.4997], ["Ga", 0.1667, 0.8333, 0.4997], ["Ga", 0.0, 0.0, 0.4997], ["Ga", 0.1667, 0.3333, 0.4997], ["Ga", 0.3333, 0.6667, 0.4997], ["Ga", 0.3333, 0.1667, 0.4997], ["Ga", 0.5, 0.5, 0.4997], ["Ga", 0.6667, 0.8333, 0.4997], ["Ga", 0.5, 0.0, 0.4997], ["Ga", 0.6667, 0.3333, 0.4997], ["Ga", 0.8333, 0.6667, 0.4997], ["Ga", 0.8333, 0.1667, 0.4997], ["N", 0.1667, 0.6667, 0.4857], ["N", 0.3333, 1.0, 0.4857], ["N", 0.1667, 0.1667, 0.4857], ["N", 0.3333, 0.5, 0.4857], ["N", 0.5, 0.8333, 0.4857], ["N", 0.5, 0.3333, 0.4857], ["N", 0.6667, 0.6667, 0.4857], ["N", 0.8333, 1.0, 0.4857], ["N", 0.6667, 0.1667, 0.4857], ["N", 0.8333, 0.5, 0.4857], ["N", 0.0, 0.8333, 0.4857], ["N", 1.0, 0.3333, 0.4857], ["Ga", 0.1667, 0.6667, 0.4429], ["Ga", 0.3333, 1.0, 0.4429], ["Ga", 0.1667, 0.1667, 0.4429], ["Ga", 0.3333, 0.5, 0.4429], ["Ga", 0.5, 0.8333, 0.4429], ["Ga", 0.5, 0.3333, 0.4429], ["Ga", 0.6667, 0.6667, 0.4429], ["Ga", 0.8333, 1.0, 0.4429], ["Ga", 0.6667, 0.1667, 0.4429], ["Ga", 0.8333, 0.5, 0.4429], ["Ga", 0.0, 0.8333, 0.4429], ["Ga", 1.0, 0.3333, 0.4429], ["N", 0.0, 0.5, 0.4289], ["N", 0.1667, 0.8333, 0.4289], ["N", 0.0, 0.0, 0.4289], ["N", 0.1667, 0.3333, 0.4289], ["N", 0.3333, 0.6667, 0.4289], ["N", 0.3333, 0.1667, 0.4289], ["N", 0.5, 0.5, 0.4289], ["N", 0.6667, 0.8333, 0.4289], ["N", 0.5, 0.0, 0.4289], ["N", 0.6667, 0.3333, 0.4289], ["N", 0.8333, 0.6667, 0.4289], ["N", 0.8333, 0.1667, 0.4289], ["Ga", 0.0, 0.5, 0.3862], ["Ga", 0.1667, 0.8333, 0.3862], ["Ga", 0.0, 0.0, 0.3862], ["Ga", 0.1667, 0.3333, 0.3862], ["Ga", 0.3333, 0.6667, 0.3862], ["Ga", 0.3333, 0.1667, 0.3862], ["Ga", 0.5, 0.5, 0.3862], ["Ga", 0.6667, 0.8333, 0.3862], ["Ga", 0.5, 0.0, 0.3862], ["Ga", 0.6667, 0.3333, 0.3862], ["Ga", 0.8333, 0.6667, 0.3862], ["Ga", 0.8333, 0.1667, 0.3862], ["N", 0.1667, 0.6667, 0.3722], ["N", 0.3333, 1.0, 0.3722], ["N", 0.1667, 0.1667, 0.3722], ["N", 0.3333, 0.5, 0.3722], ["N", 0.5, 0.8333, 0.3722], ["N", 0.5, 0.3333, 0.3722], ["N", 0.6667, 0.6667, 0.3722], ["N", 0.8333, 1.0, 0.3722], ["N", 0.6667, 0.1667, 0.3722], ["N", 0.8333, 0.5, 0.3722], ["N", 0.0, 0.8333, 0.3722], ["N", 1.0, 0.3333, 0.3722], ["H", 0.3333, 1.0, 0.3499], ["H", 0.1667, 0.1667, 0.3499], ["H", 0.3333, 0.5, 0.3499], ["H", 0.5, 0.8333, 0.3499], ["H", 0.6667, 0.6667, 0.3499], ["H", 0.6667, 0.1667, 0.3499], ["H", 0.8333, 0.5, 0.3499], ["H", 0.0, 0.8333, 0.3499], ["H", 1.0, 0.3333, 0.3499], ["Ga", 0.0, 0.4961, 0.9979], ["Ga", 0.1714, 0.8334, 0.0014], ["Ga", 0.0036, 0.9974, 0.9995], ["Ga", 0.1663, 0.3282, 0.0011], ["Ga", 0.332, 0.6657, 0.0007], ["Ga", 0.3332, 0.1681, 0.0007], ["Ga", 0.499, 0.4996, 0.9996], ["Ga", 0.6641, 0.8355, 0.9987], ["Ga", 0.5023, 0.0096, 0.9991], ["Ga", 0.6674, 0.3364, 0.0004], ["Ga", 0.8369, 0.6688, 0.9995], ["Ga", 0.8329, 0.1638, 0.0003], ["N", 0.1638, 0.6617, 0.0141], ["N", 0.3353, 0.003, 0.0145], ["N", 0.1666, 0.1632, 0.0151], ["N", 0.3334, 0.4999, 0.0144], ["N", 0.497, 0.8371, 0.0134], ["N", 0.4995, 0.3345, 0.0146], ["N", 0.6673, 0.669, 0.0127], ["N", 0.8354, 0.9977, 0.0133], ["N", 0.6711, 0.1715, 0.0144], ["N", 0.8364, 0.5012, 0.0133], ["N", 0.0024, 0.8316, 0.0144], ["N", 0.9994, 0.3313, 0.014], ["Ga", 0.1658, 0.6652, 0.0566], ["Ga", 0.334, 0.0007, 0.0569], ["Ga", 0.1666, 0.166, 0.0571], ["Ga", 0.3336, 0.5, 0.0568], ["Ga", 0.4997, 0.8341, 0.0562], ["Ga", 0.4999, 0.3336, 0.0569], ["Ga", 0.6669, 0.6672, 0.056], ["Ga", 0.8339, 0.9996, 0.0562], ["Ga", 0.6674, 0.1674, 0.0568], ["Ga", 0.8344, 0.5003, 0.0562], ["Ga", 0.0002, 0.8332, 0.0567], ["Ga", 0.9998, 0.3334, 0.0564], ["N", 0.0, 0.5, 0.0707], ["N", 0.1667, 0.8333, 0.0707], ["N", 0.0, 0.0, 0.0707], ["N", 0.1667, 0.3333, 0.0707], ["N", 0.3333, 0.6667, 0.0707], ["N", 0.3333, 0.1667, 0.0707], ["N", 0.5, 0.5, 0.0707], ["N", 0.6667, 0.8333, 0.0707], ["N", 0.5, 0.0, 0.0707], ["N", 0.6667, 0.3333, 0.0707], ["N", 0.8333, 0.6667, 0.0707], ["N", 0.8333, 0.1667, 0.0707], ["Ga", 0.0, 0.5, 0.1135], ["Ga", 0.1667, 0.8333, 0.1135], ["Ga", 0.0, 0.0, 0.1135], ["Ga", 0.1667, 0.3333, 0.1135], ["Ga", 0.3333, 0.6667, 0.1135], ["Ga", 0.3333, 0.1667, 0.1135], ["Ga", 0.5, 0.5, 0.1135], ["Ga", 0.6667, 0.8333, 0.1135], ["Ga", 0.5, 0.0, 0.1135], ["Ga", 0.6667, 0.3333, 0.1135], ["Ga", 0.8333, 0.6667, 0.1135], ["Ga", 0.8333, 0.1667, 0.1135], ["N", 0.1667, 0.6667, 0.1275], ["N", 0.3333, 1.0, 0.1275], ["N", 0.1667, 0.1667, 0.1275], ["N", 0.3333, 0.5, 0.1275], ["N", 0.5, 0.8333, 0.1275], ["N", 0.5, 0.3333, 0.1275], ["N", 0.6667, 0.6667, 0.1275], ["N", 0.8333, 1.0, 0.1275], ["N", 0.6667, 0.1667, 0.1275], ["N", 0.8333, 0.5, 0.1275], ["N", 0.0, 0.8333, 0.1275], ["N", 1.0, 0.3333, 0.1275], ["Ga", 0.1667, 0.6667, 0.1703], ["Ga", 0.3333, 1.0, 0.1703], ["Ga", 0.1667, 0.1667, 0.1703], ["Ga", 0.3333, 0.5, 0.1703], ["Ga", 0.5, 0.8333, 0.1703], ["Ga", 0.5, 0.3333, 0.1703], ["Ga", 0.6667, 0.6667, 0.1703], ["Ga", 0.8333, 1.0, 0.1703], ["Ga", 0.6667, 0.1667, 0.1703], ["Ga", 0.8333, 0.5, 0.1703], ["Ga", 0.0, 0.8333, 0.1703], ["Ga", 1.0, 0.3333, 0.1703], ["N", 0.0, 0.5, 0.1843], ["N", 0.1667, 0.8333, 0.1843], ["N", 0.0, 0.0, 0.1843], ["N", 0.1667, 0.3333, 0.1843], ["N", 0.3333, 0.6667, 0.1843], ["N", 0.3333, 0.1667, 0.1843], ["N", 0.5, 0.5, 0.1843], ["N", 0.6667, 0.8333, 0.1843], ["N", 0.5, 0.0, 0.1843], ["N", 0.6667, 0.3333, 0.1843], ["N", 0.8333, 0.6667, 0.1843], ["N", 0.8333, 0.1667, 0.1843], ["Ga", 0.0, 0.5, 0.227], ["Ga", 0.1667, 0.8333, 0.227], ["Ga", 0.0, 0.0, 0.227], ["Ga", 0.1667, 0.3333, 0.227], ["Ga", 0.3333, 0.6667, 0.227], ["Ga", 0.3333, 0.1667, 0.227], ["Ga", 0.5, 0.5, 0.227], ["Ga", 0.6667, 0.8333, 0.227], ["Ga", 0.5, 0.0, 0.227], ["Ga", 0.6667, 0.3333, 0.227], ["Ga", 0.8333, 0.6667, 0.227], ["Ga", 0.8333, 0.1667, 0.227], ["N", 0.1667, 0.6667, 0.241], ["N", 0.3333, 1.0, 0.241], ["N", 0.1667, 0.1667, 0.241], ["N", 0.3333, 0.5, 0.241], ["N", 0.5, 0.8333, 0.241], ["N", 0.5, 0.3333, 0.241], ["N", 0.6667, 0.6667, 0.241], ["N", 0.8333, 1.0, 0.241], ["N", 0.6667, 0.1667, 0.241], ["N", 0.8333, 0.5, 0.241], ["N", 0.0, 0.8333, 0.241], ["N", 1.0, 0.3333, 0.241], ["H", 0.3333, 1.0, 0.2633], ["H", 0.1667, 0.1667, 0.2633], ["H", 0.3333, 0.5, 0.2633], ["H", 0.5, 0.8333, 0.2633], ["H", 0.6667, 0.6667, 0.2633], ["H", 0.6667, 0.1667, 0.2633], ["H", 0.8333, 0.5, 0.2633], ["H", 0.0, 0.8333, 0.2633], ["H", 1.0, 0.3333, 0.2633], ["N", 0.1138, 0.6887, 0.9136], ["Ti", 0.4963, 0.2092, 0.9384], ["Ti", 0.6071, 0.8152, 0.6901], ["O", 0.4339, 0.8596, 0.9194], ["Al", 0.2339, 0.5021, 0.8394], ["O", 0.2594, 0.2535, 0.8057], ["O", 0.5027, 0.7258, 0.7558], ["O", 0.12, 0.7017, 0.7982], ["O", 0.5255, 0.5027, 0.6505], ["O", 0.9884, 0.5267, 0.6497], ["O", 0.702, 0.6806, 0.7973], ["O", 0.3949, 0.8651, 0.7978], ["O", 0.4871, 0.5072, 0.9591], ["Al", 0.1588, 0.7308, 0.8743], ["Al", 0.2684, 0.7495, 0.9377], ["Ti", 0.3584, 0.2985, 0.8391], ["Al", 0.2383, 0.8595, 0.7839], ["O", 0.8459, 0.5486, 0.8038], ["Ti", 0.997, 0.284, 0.9413], ["Ti", 0.8527, 0.3706, 0.6681], ["N", 0.5073, 0.4903, 0.7641], ["Ti", 0.7686, 0.7454, 0.8861], ["O", 0.2568, 0.663, 0.8546], ["O", 0.3126, 0.6394, 0.9598], ["O", 0.1625, 0.68, 0.6961], ["O", 0.1504, 0.1616, 0.6944], ["O", 0.3386, 0.1795, 0.9592], ["Al", 0.9617, 0.5156, 0.9217], ["O", 0.8131, 0.5278, 0.9115], ["O", 0.9744, 0.097, 0.8063], ["Al", 0.8959, 0.6822, 0.8311], ["Al", 0.324, 0.4886, 0.9469], ["Al", 0.9996, 0.6804, 0.677], ["O", 0.4813, 0.0246, 0.6513], ["O", 0.5976, 0.1694, 0.7018], ["O", 0.8355, 0.1553, 0.9589], ["O", 0.6459, 0.8714, 0.9603], ["O", 0.8009, 0.6064, 0.7444], ["O", 0.859, 0.2891, 0.7979], ["Al", 0.6965, 0.9624, 0.8455], ["Ti", 0.5229, 0.6339, 0.7874], ["Al", 0.7378, 0.2338, 0.7695], ["N", 0.6223, 0.0484, 0.7584], ["O", 0.7516, 0.6159, 0.8575], ["O", 0.8524, 0.8775, 0.755], ["Ti", 0.1364, 0.0642, 0.8156], ["Ti", 0.1898, 0.32, 0.8895], ["Al", 0.2084, 0.5424, 0.683], ["O", 0.9831, 0.8167, 0.7017], ["O", 0.9922, 0.4608, 0.9574], ["O", 0.4509, 0.1151, 0.9013], ["O", 0.3149, 0.6416, 0.6544], ["O", 0.1836, 0.3332, 0.6537], ["N", 0.2265, 0.1172, 0.8521], ["O", 0.0411, 0.3936, 0.6946], ["O", 0.0162, 0.6794, 0.8533], ["Ti", 0.6825, 0.0872, 0.7196], ["Ti", 0.6805, 0.5326, 0.9368], ["O", 0.0786, 0.3349, 0.8567], ["O", 0.9307, 0.3482, 0.9078], ["Al", 0.3092, 0.319, 0.68], ["O", 0.6359, 0.8286, 0.6527], ["O", 0.6865, 0.9057, 0.8087], ["O", 0.8296, 0.2606, 0.7341], ["O", 0.0211, 0.516, 0.7554], ["Ti", 0.618, 0.991, 0.9392], ["O", 0.5388, 0.3509, 0.8455], ["Al", 0.834, 0.7607, 0.726], ["Ti", 0.0035, 0.5224, 0.7934], ["Ti", 0.4867, 0.5221, 0.724], ["Al", 0.4685, 0.9693, 0.8876], ["O", 0.2897, 0.9961, 0.6945], ["O", 0.8743, 0.4994, 0.6984], ["O", 0.8819, 0.2106, 0.6552], ["N", 0.6767, 0.3481, 0.6557], ["O", 0.6677, 0.0742, 0.9006], ["O", 0.6403, 0.6438, 0.9132], ["Ti", 0.4606, 0.1348, 0.6751], ["Ti", 0.6546, 0.5063, 0.6731], ["O", 0.1121, 0.8371, 0.6544], ["Ti", 0.8318, 0.8876, 0.7937], ["O", 0.931, 0.8194, 0.9054], ["O", 0.0437, 0.9918, 0.9604], ["O", 0.5626, 0.3718, 0.9109], ["O", 0.4744, 0.8683, 0.7101], ["Al", 0.3959, 0.7806, 0.8312], ["N", 0.6513, 0.6726, 0.7052], ["O", 0.2126, 0.995, 0.7915], ["O", 0.0043, 0.0231, 0.6543], ["O", 0.2838, 0.2386, 0.9052], ["O", 0.1908, 0.8234, 0.9618], ["O", 0.8471, 0.6731, 0.9589], ["O", 0.4011, 0.6289, 0.8171], ["O", 0.0359, 0.1809, 0.914], ["Al", 0.1716, 0.1466, 0.9384], ["O", 0.1763, 0.9945, 0.9181], ["O", 0.751, 0.9811, 0.7023], ["O", 0.7448, 0.8733, 0.869], ["O", 0.3529, 0.2057, 0.6548], ["O", 0.8253, 0.6441, 0.6557], ["O", 0.5213, 0.9151, 0.8539], ["O", 0.2461, 0.4694, 0.9119], ["Al", 0.9573, 0.4338, 0.7231], ["O", 0.6594, 0.3343, 0.7697], ["Ti", 0.0436, 0.8344, 0.9351], ["Al", 0.2963, 0.8468, 0.7086], ["Al", 0.1109, 0.9761, 0.6807], ["Ti", 0.968, 0.2479, 0.8223], ["O", 0.6442, 0.3645, 0.961], ["Al", 0.0293, 0.1875, 0.6704], ["Ti", 0.7, 0.5108, 0.7746], ["O", 0.2914, 0.911, 0.8729], ["O", 0.82, 0.1427, 0.8501], ["O", 0.3233, 0.4864, 0.7019], ["O", 0.9512, 0.858, 0.818], ["O", 0.7493, 0.3319, 0.8674], ["O", 0.4812, 0.3781, 0.7006], ["Al", 0.2788, 0.0637, 0.8862], ["Al", 0.8055, 0.2254, 0.883], ["N", 0.1715, 0.3152, 0.9601], ["Ti", 0.6678, 0.4265, 0.8755], ["Ti", 0.4721, 0.8739, 0.7596], ["O", 0.3301, 0.4304, 0.8577], ["N", 0.5346, 0.0753, 0.9592], ["O", 0.2964, 0.8577, 0.7475], ["O", 0.1092, 0.4448, 0.81]]}, "structure_after_r2scan": {"lattice_angstrom": [[9.567, 5.524, 0.0], [-9.567, 5.524, 0.0], [0.0, 0.0, 45.756]], "sites_fractional": [["Ga", 0.0011, 0.5072, 0.6134], ["Ga", 0.1625, 0.8381, 0.6142], ["Ga", 0.9979, 0.0016, 0.6146], ["Ga", 0.1759, 0.3395, 0.6127], ["Ga", 0.3293, 0.6662, 0.6142], ["Ga", 0.3343, 0.1705, 0.6118], ["Ga", 0.5017, 0.5046, 0.6095], ["Ga", 0.6611, 0.833, 0.6138], ["Ga", 0.4988, 0.001, 0.6107], ["Ga", 0.6643, 0.3375, 0.6139], ["Ga", 0.8324, 0.6664, 0.6143], ["Ga", 0.8406, 0.1725, 0.6151], ["N", 0.1654, 0.6734, 0.5995], ["N", 0.3302, 0.0017, 0.599], ["N", 0.1657, 0.1671, 0.599], ["N", 0.3357, 0.5043, 0.5979], ["N", 0.496, 0.8327, 0.5991], ["N", 0.5002, 0.335, 0.5979], ["N", 0.6708, 0.6726, 0.599], ["N", 0.8304, 0.0022, 0.601], ["N", 0.6717, 0.1712, 0.6005], ["N", 0.8314, 0.5014, 0.5989], ["N", 0.9947, 0.835, 0.5996], ["N", 0.0058, 0.3397, 0.6004], ["Ga", 0.1665, 0.6678, 0.5569], ["Ga", 0.3318, 0.9996, 0.5563], ["Ga", 0.1663, 0.1664, 0.5565], ["Ga", 0.333, 0.5005, 0.5558], ["Ga", 0.4991, 0.8323, 0.5565], ["Ga", 0.5004, 0.3331, 0.5558], ["Ga", 0.6686, 0.6683, 0.5564], ["Ga", 0.833, 0.0004, 0.5573], ["Ga", 0.6685, 0.1682, 0.557], ["Ga", 0.833, 0.5004, 0.5566], ["Ga", 0.9989, 0.8334, 0.557], ["Ga", 0.0009, 0.3345, 0.5571], ["N", 0.0, 0.5, 0.5425], ["N", 0.1667, 0.8333, 0.5425], ["N", 0.0, 0.0, 0.5425], ["N", 0.1667, 0.3333, 0.5425], ["N", 0.3333, 0.6667, 0.5425], ["N", 0.3333, 0.1667, 0.5425], ["N", 0.5, 0.5, 0.5425], ["N", 0.6667, 0.8333, 0.5425], ["N", 0.5, 0.0, 0.5425], ["N", 0.6667, 0.3333, 0.5425], ["N", 0.8333, 0.6667, 0.5425], ["N", 0.8333, 0.1667, 0.5425], ["Ga", 0.0, 0.5, 0.4997], ["Ga", 0.1667, 0.8333, 0.4997], ["Ga", 0.0, 0.0, 0.4997], ["Ga", 0.1667, 0.3333, 0.4997], ["Ga", 0.3333, 0.6667, 0.4997], ["Ga", 0.3333, 0.1667, 0.4997], ["Ga", 0.5, 0.5, 0.4997], ["Ga", 0.6667, 0.8333, 0.4997], ["Ga", 0.5, 0.0, 0.4997], ["Ga", 0.6667, 0.3333, 0.4997], ["Ga", 0.8333, 0.6667, 0.4997], ["Ga", 0.8333, 0.1667, 0.4997], ["N", 0.1667, 0.6667, 0.4857], ["N", 0.3333, 1.0, 0.4857], ["N", 0.1667, 0.1667, 0.4857], ["N", 0.3333, 0.5, 0.4857], ["N", 0.5, 0.8333, 0.4857], ["N", 0.5, 0.3333, 0.4857], ["N", 0.6667, 0.6667, 0.4857], ["N", 0.8333, 1.0, 0.4857], ["N", 0.6667, 0.1667, 0.4857], ["N", 0.8333, 0.5, 0.4857], ["N", 0.0, 0.8333, 0.4857], ["N", 1.0, 0.3333, 0.4857], ["Ga", 0.1667, 0.6667, 0.4429], ["Ga", 0.3333, 1.0, 0.4429], ["Ga", 0.1667, 0.1667, 0.4429], ["Ga", 0.3333, 0.5, 0.4429], ["Ga", 0.5, 0.8333, 0.4429], ["Ga", 0.5, 0.3333, 0.4429], ["Ga", 0.6667, 0.6667, 0.4429], ["Ga", 0.8333, 1.0, 0.4429], ["Ga", 0.6667, 0.1667, 0.4429], ["Ga", 0.8333, 0.5, 0.4429], ["Ga", 0.0, 0.8333, 0.4429], ["Ga", 1.0, 0.3333, 0.4429], ["N", 0.0, 0.5, 0.4289], ["N", 0.1667, 0.8333, 0.4289], ["N", 0.0, 0.0, 0.4289], ["N", 0.1667, 0.3333, 0.4289], ["N", 0.3333, 0.6667, 0.4289], ["N", 0.3333, 0.1667, 0.4289], ["N", 0.5, 0.5, 0.4289], ["N", 0.6667, 0.8333, 0.4289], ["N", 0.5, 0.0, 0.4289], ["N", 0.6667, 0.3333, 0.4289], ["N", 0.8333, 0.6667, 0.4289], ["N", 0.8333, 0.1667, 0.4289], ["Ga", 0.0, 0.5, 0.3862], ["Ga", 0.1667, 0.8333, 0.3862], ["Ga", 0.0, 0.0, 0.3862], ["Ga", 0.1667, 0.3333, 0.3862], ["Ga", 0.3333, 0.6667, 0.3862], ["Ga", 0.3333, 0.1667, 0.3862], ["Ga", 0.5, 0.5, 0.3862], ["Ga", 0.6667, 0.8333, 0.3862], ["Ga", 0.5, 0.0, 0.3862], ["Ga", 0.6667, 0.3333, 0.3862], ["Ga", 0.8333, 0.6667, 0.3862], ["Ga", 0.8333, 0.1667, 0.3862], ["N", 0.1667, 0.6667, 0.3722], ["N", 0.3333, 1.0, 0.3722], ["N", 0.1667, 0.1667, 0.3722], ["N", 0.3333, 0.5, 0.3722], ["N", 0.5, 0.8333, 0.3722], ["N", 0.5, 0.3333, 0.3722], ["N", 0.6667, 0.6667, 0.3722], ["N", 0.8333, 1.0, 0.3722], ["N", 0.6667, 0.1667, 0.3722], ["N", 0.8333, 0.5, 0.3722], ["N", 0.0, 0.8333, 0.3722], ["N", 1.0, 0.3333, 0.3722], ["H", 0.3333, 1.0, 0.3499], ["H", 0.1667, 0.1667, 0.3499], ["H", 0.3333, 0.5, 0.3499], ["H", 0.5, 0.8333, 0.3499], ["H", 0.6667, 0.6667, 0.3499], ["H", 0.6667, 0.1667, 0.3499], ["H", 0.8333, 0.5, 0.3499], ["H", 0.0, 0.8333, 0.3499], ["H", 1.0, 0.3333, 0.3499], ["Ga", 0.9993, 0.4922, 0.9978], ["Ga", 0.171, 0.8297, 0.0011], ["Ga", 0.0034, 0.9941, 0.9993], ["Ga", 0.1665, 0.3256, 0.001], ["Ga", 0.3316, 0.6622, 0.0007], ["Ga", 0.3331, 0.1652, 0.0007], ["Ga", 0.4996, 0.4971, 0.9996], ["Ga", 0.6642, 0.8327, 0.9991], ["Ga", 0.5025, 0.0064, 0.9991], ["Ga", 0.6666, 0.3332, 0.0004], ["Ga", 0.8367, 0.6655, 0.9991], ["Ga", 0.8328, 0.1608, 0.0005], ["N", 0.1635, 0.6585, 0.014], ["N", 0.3348, 0.9998, 0.0142], ["N", 0.1664, 0.1602, 0.015], ["N", 0.3339, 0.4973, 0.0144], ["N", 0.4969, 0.8342, 0.0134], ["N", 0.4993, 0.3319, 0.0145], ["N", 0.6679, 0.6663, 0.0126], ["N", 0.8356, 0.9949, 0.0134], ["N", 0.6709, 0.1689, 0.0143], ["N", 0.836, 0.4982, 0.0131], ["N", 0.0024, 0.8285, 0.0141], ["N", 0.9996, 0.3286, 0.014], ["Ga", 0.1657, 0.6648, 0.0565], ["Ga", 0.3339, 0.0003, 0.0567], ["Ga", 0.1665, 0.1656, 0.057], ["Ga", 0.3336, 0.4997, 0.0567], ["Ga", 0.4995, 0.8338, 0.0562], ["Ga", 0.4997, 0.3333, 0.0568], ["Ga", 0.667, 0.6668, 0.0559], ["Ga", 0.834, 0.9992, 0.0563], ["Ga", 0.6673, 0.1672, 0.0568], ["Ga", 0.8343, 0.5, 0.0561], ["Ga", 0.0001, 0.8328, 0.0565], ["Ga", 0.9999, 0.3332, 0.0564], ["N", 0.0, 0.5, 0.0707], ["N", 0.1667, 0.8333, 0.0707], ["N", 0.0, 0.0, 0.0707], ["N", 0.1667, 0.3333, 0.0707], ["N", 0.3333, 0.6667, 0.0707], ["N", 0.3333, 0.1667, 0.0707], ["N", 0.5, 0.5, 0.0707], ["N", 0.6667, 0.8333, 0.0707], ["N", 0.5, 0.0, 0.0707], ["N", 0.6667, 0.3333, 0.0707], ["N", 0.8333, 0.6667, 0.0707], ["N", 0.8333, 0.1667, 0.0707], ["Ga", 0.0, 0.5, 0.1135], ["Ga", 0.1667, 0.8333, 0.1135], ["Ga", 0.0, 0.0, 0.1135], ["Ga", 0.1667, 0.3333, 0.1135], ["Ga", 0.3333, 0.6667, 0.1135], ["Ga", 0.3333, 0.1667, 0.1135], ["Ga", 0.5, 0.5, 0.1135], ["Ga", 0.6667, 0.8333, 0.1135], ["Ga", 0.5, 0.0, 0.1135], ["Ga", 0.6667, 0.3333, 0.1135], ["Ga", 0.8333, 0.6667, 0.1135], ["Ga", 0.8333, 0.1667, 0.1135], ["N", 0.1667, 0.6667, 0.1275], ["N", 0.3333, 1.0, 0.1275], ["N", 0.1667, 0.1667, 0.1275], ["N", 0.3333, 0.5, 0.1275], ["N", 0.5, 0.8333, 0.1275], ["N", 0.5, 0.3333, 0.1275], ["N", 0.6667, 0.6667, 0.1275], ["N", 0.8333, 1.0, 0.1275], ["N", 0.6667, 0.1667, 0.1275], ["N", 0.8333, 0.5, 0.1275], ["N", 0.0, 0.8333, 0.1275], ["N", 1.0, 0.3333, 0.1275], ["Ga", 0.1667, 0.6667, 0.1703], ["Ga", 0.3333, 1.0, 0.1703], ["Ga", 0.1667, 0.1667, 0.1703], ["Ga", 0.3333, 0.5, 0.1703], ["Ga", 0.5, 0.8333, 0.1703], ["Ga", 0.5, 0.3333, 0.1703], ["Ga", 0.6667, 0.6667, 0.1703], ["Ga", 0.8333, 1.0, 0.1703], ["Ga", 0.6667, 0.1667, 0.1703], ["Ga", 0.8333, 0.5, 0.1703], ["Ga", 0.0, 0.8333, 0.1703], ["Ga", 1.0, 0.3333, 0.1703], ["N", 0.0, 0.5, 0.1843], ["N", 0.1667, 0.8333, 0.1843], ["N", 0.0, 0.0, 0.1843], ["N", 0.1667, 0.3333, 0.1843], ["N", 0.3333, 0.6667, 0.1843], ["N", 0.3333, 0.1667, 0.1843], ["N", 0.5, 0.5, 0.1843], ["N", 0.6667, 0.8333, 0.1843], ["N", 0.5, 0.0, 0.1843], ["N", 0.6667, 0.3333, 0.1843], ["N", 0.8333, 0.6667, 0.1843], ["N", 0.8333, 0.1667, 0.1843], ["Ga", 0.0, 0.5, 0.227], ["Ga", 0.1667, 0.8333, 0.227], ["Ga", 0.0, 0.0, 0.227], ["Ga", 0.1667, 0.3333, 0.227], ["Ga", 0.3333, 0.6667, 0.227], ["Ga", 0.3333, 0.1667, 0.227], ["Ga", 0.5, 0.5, 0.227], ["Ga", 0.6667, 0.8333, 0.227], ["Ga", 0.5, 0.0, 0.227], ["Ga", 0.6667, 0.3333, 0.227], ["Ga", 0.8333, 0.6667, 0.227], ["Ga", 0.8333, 0.1667, 0.227], ["N", 0.1667, 0.6667, 0.241], ["N", 0.3333, 1.0, 0.241], ["N", 0.1667, 0.1667, 0.241], ["N", 0.3333, 0.5, 0.241], ["N", 0.5, 0.8333, 0.241], ["N", 0.5, 0.3333, 0.241], ["N", 0.6667, 0.6667, 0.241], ["N", 0.8333, 1.0, 0.241], ["N", 0.6667, 0.1667, 0.241], ["N", 0.8333, 0.5, 0.241], ["N", 0.0, 0.8333, 0.241], ["N", 1.0, 0.3333, 0.241], ["H", 0.3333, 1.0, 0.2633], ["H", 0.1667, 0.1667, 0.2633], ["H", 0.3333, 0.5, 0.2633], ["H", 0.5, 0.8333, 0.2633], ["H", 0.6667, 0.6667, 0.2633], ["H", 0.6667, 0.1667, 0.2633], ["H", 0.8333, 0.5, 0.2633], ["H", 0.0, 0.8333, 0.2633], ["H", 1.0, 0.3333, 0.2633], ["N", 0.114, 0.6763, 0.913], ["Ti", 0.494, 0.1977, 0.9383], ["Ti", 0.5767, 0.7789, 0.6902], ["O", 0.4327, 0.8477, 0.9191], ["Al", 0.2369, 0.4879, 0.8392], ["O", 0.2641, 0.2394, 0.8053], ["O", 0.5171, 0.7194, 0.7562], ["O", 0.122, 0.6823, 0.7965], ["O", 0.5161, 0.5023, 0.6496], ["O", 0.9728, 0.5167, 0.6534], ["O", 0.7128, 0.6677, 0.7968], ["O", 0.3975, 0.8497, 0.7979], ["O", 0.4884, 0.5009, 0.9589], ["Al", 0.1603, 0.7173, 0.8737], ["Al", 0.2666, 0.7396, 0.9374], ["Ti", 0.3608, 0.2835, 0.8388], ["Al", 0.2405, 0.8439, 0.7843], ["O", 0.8505, 0.5319, 0.8025], ["Ti", 0.9965, 0.2757, 0.9416], ["Ti", 0.8142, 0.3397, 0.6716], ["N", 0.5172, 0.4828, 0.7639], ["Ti", 0.7716, 0.7296, 0.8852], ["O", 0.2594, 0.6488, 0.8541], ["O", 0.3114, 0.632, 0.9598], ["O", 0.1639, 0.6836, 0.6958], ["O", 0.1578, 0.1544, 0.6944], ["O", 0.3377, 0.1711, 0.9592], ["Al", 0.9619, 0.5049, 0.9214], ["O", 0.8121, 0.5143, 0.9112], ["O", 0.9768, 0.0821, 0.8068], ["Al", 0.8984, 0.6653, 0.8299], ["Al", 0.3258, 0.4832, 0.9467], ["Al", 0.0107, 0.6814, 0.6749], ["O", 0.4838, 0.011, 0.6505], ["O", 0.6461, 0.17, 0.6944], ["O", 0.8371, 0.1476, 0.9594], ["O", 0.6461, 0.8616, 0.9602], ["O", 0.8179, 0.6062, 0.7437], ["O", 0.8623, 0.2731, 0.7976], ["Al", 0.6987, 0.948, 0.8454], ["Ti", 0.5351, 0.6256, 0.7881], ["Al", 0.7476, 0.2173, 0.768], ["N", 0.6196, 0.0353, 0.7576], ["O", 0.7553, 0.5998, 0.8565], ["O", 0.8583, 0.8708, 0.7547], ["Ti", 0.1399, 0.0504, 0.8151], ["Ti", 0.1931, 0.3106, 0.8897], ["Al", 0.2232, 0.5591, 0.685], ["O", 0.9875, 0.8119, 0.7004], ["O", 0.9902, 0.4514, 0.9574], ["O", 0.451, 0.1024, 0.9011], ["O", 0.2952, 0.6279, 0.6519], ["O", 0.2017, 0.3252, 0.6529], ["N", 0.2273, 0.1027, 0.8518], ["O", 0.0849, 0.3841, 0.6966], ["O", 0.0202, 0.665, 0.8519], ["Ti", 0.6854, 0.0581, 0.7187], ["Ti", 0.6793, 0.5208, 0.9363], ["O", 0.0801, 0.3223, 0.8569], ["O", 0.9322, 0.3374, 0.9076], ["Al", 0.312, 0.2862, 0.6759], ["O", 0.6172, 0.8048, 0.6531], ["O", 0.6887, 0.8881, 0.8088], ["O", 0.846, 0.221, 0.7345], ["O", 0.035, 0.4876, 0.7544], ["Ti", 0.6145, 0.9773, 0.939], ["O", 0.5423, 0.3376, 0.8447], ["Al", 0.8408, 0.7565, 0.7256], ["Ti", 0.0084, 0.5025, 0.792], ["Ti", 0.4891, 0.5292, 0.7255], ["Al", 0.4694, 0.957, 0.8872], ["O", 0.3044, 0.9998, 0.6948], ["O", 0.8673, 0.4453, 0.7031], ["O", 0.887, 0.2124, 0.6567], ["N", 0.6553, 0.3415, 0.6564], ["O", 0.6684, 0.0611, 0.9005], ["O", 0.6396, 0.6291, 0.9116], ["Ti", 0.4779, 0.1275, 0.6743], ["Ti", 0.6445, 0.5141, 0.673], ["O", 0.1179, 0.8403, 0.6536], ["Ti", 0.8378, 0.8757, 0.7936], ["O", 0.933, 0.8048, 0.9046], ["O", 0.0426, 0.9842, 0.9602], ["O", 0.5621, 0.3592, 0.9105], ["O", 0.4788, 0.8755, 0.71], ["Al", 0.4, 0.7652, 0.8312], ["N", 0.6578, 0.6575, 0.7053], ["O", 0.2182, 0.9808, 0.7918], ["O", 0.0085, 0.0286, 0.6547], ["O", 0.2849, 0.2259, 0.9046], ["O", 0.1879, 0.8132, 0.9614], ["O", 0.847, 0.6646, 0.9584], ["O", 0.406, 0.6145, 0.8169], ["O", 0.0393, 0.1733, 0.9142], ["Al", 0.1704, 0.1363, 0.9381], ["O", 0.1752, 0.9837, 0.918], ["O", 0.7347, 0.938, 0.7036], ["O", 0.7501, 0.8598, 0.8682], ["O", 0.3581, 0.1847, 0.6529], ["O", 0.8203, 0.6386, 0.6562], ["O", 0.5237, 0.9006, 0.8539], ["O", 0.2557, 0.4643, 0.9111], ["Al", 0.9723, 0.3924, 0.7234], ["O", 0.6828, 0.3294, 0.7641], ["Ti", 0.042, 0.8243, 0.9353], ["Al", 0.2994, 0.8477, 0.7096], ["Al", 0.1115, 0.9738, 0.6801], ["Ti", 0.9701, 0.2329, 0.8228], ["O", 0.6417, 0.3538, 0.9607], ["Al", 0.0433, 0.2039, 0.6724], ["Ti", 0.7132, 0.5009, 0.7724], ["O", 0.2925, 0.8978, 0.8726], ["O", 0.8218, 0.1283, 0.8503], ["O", 0.3819, 0.593, 0.7046], ["O", 0.9563, 0.8433, 0.8174], ["O", 0.7493, 0.316, 0.8675], ["O", 0.4582, 0.3801, 0.6998], ["Al", 0.279, 0.0501, 0.8863], ["Al", 0.8067, 0.2114, 0.8831], ["N", 0.1724, 0.3104, 0.96], ["Ti", 0.6685, 0.4118, 0.8752], ["Ti", 0.4733, 0.8603, 0.7597], ["O", 0.3315, 0.4151, 0.8571], ["N", 0.5325, 0.064, 0.9587], ["O", 0.2969, 0.8451, 0.748], ["O", 0.1129, 0.4276, 0.8098]]}, "definitions": "The barrier for holes is the channel's valence edge less the insulator's, and that for electrons is the insulator's conduction edge less the channel's. By our own rule, the glass's valence edge passes over one filled level for every 20 anions, which in oxides usually puts it 0.2 to 0.7 eV under the highest, and with nitrogen can put it further. Its conduction edge passes over up to as many empty levels that are spread over fewer than ten atoms.", "run_times": ["r²SCAN and HSE06 on the channel's crystal (4 atoms): 11 s on 16 vCPUs (Intel Xeon).", "melt, quench and vibrations of the glass with PET-MAD, 6 runs (112 atoms): 2,227 to 2,305 s each on 4 vCPUs (AMD EPYC).", "r²SCAN relaxation of the glass in the DFT code, 6 runs (112 atoms): 220 to 938 s each on 16 vCPUs (AMD EPYC).", "levels of the glass in the DFT code, once with HSE06 and twice with dielectric-dependent PBE0, 6 runs (112 atoms): 280 to 652 s each on 16 vCPUs (AMD EPYC).", "melt and quench of the insulator on the channel with PET-MAD, 10 runs (294 atoms): 1,378 to 2,989 s each on 16 vCPUs (AMD EPYC).", "r²SCAN relaxation of the stack in the DFT code, 10 runs (384 atoms): 382 to 1,257 s each on 16 vCPUs (AMD EPYC, Intel Xeon)."]}